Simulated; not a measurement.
{"formula": "In2AlF9", "space_group": "P321", "property": "Raman spectrum", "method": {"name": "harmonic modes at Γ, from force constants, Born charges and Raman tensors by perturbation theory in r²SCAN, with Placzek's formula for a powder's areas at 532 nm and 300 K, off resonance", "program": "The DFT code, with our own scripts for the modes, their symmetries and their areas", "known_error": "In our tests on 40 insulators, half of 110 measured Raman lines were met within 1.4%, and nine in ten within 7%; the line of largest area was the one that is measured strongest in 8 of 10 crystals (whose spectra we took from memory), and no efficiency was set against a measured one."}, "notes": ["Strongest means of largest area. Widths aren't calculated, and a narrow line may stand taller.", "Only a few kinds of bond are examined in naming a mode's motion, so it may also stretch others.", "Stability away from Γ wasn't calculated.", "The remaining notes are on the crystal's structure and ground state.", "The gap of a halide in r²SCAN is typically 25 to 35% too narrow, by our tests."], "values": {"lines_allowed_by_symmetry": 16, "strongest_line_cm-1": 65, "strongest_line_percent_of_area": 60, "strongest_line_efficiency_1e-9_per_cm_per_sr": 13, "total_efficiency_1e-9_per_cm_per_sr": 22, "lines": [{"frequency_cm-1": 49, "symmetry": "E", "area_percent_of_strongest": null, "kinetic_energy_and_motion": "F 98%; turns AlF₆ groups"}, {"frequency_cm-1": 65, "symmetry": "A1", "area_percent_of_strongest": 100, "kinetic_energy_and_motion": "F 97%"}, {"frequency_cm-1": 68, "symmetry": "E", "area_percent_of_strongest": 2, "kinetic_energy_and_motion": "F 98%"}, {"frequency_cm-1": 162, "symmetry": "E", "area_percent_of_strongest": "<1", "kinetic_energy_and_motion": "F 92%"}, {"frequency_cm-1": 176, "symmetry": "A1", "area_percent_of_strongest": "<1", "kinetic_energy_and_motion": "F 100%; bends AlF₆ groups"}, {"frequency_cm-1": 186, "symmetry": "E", "area_percent_of_strongest": "<1", "kinetic_energy_and_motion": "F 62%, In 38%"}, {"frequency_cm-1": 201, "symmetry": "E", "area_percent_of_strongest": "<1", "kinetic_energy_and_motion": "F 69%, In 30%"}, {"frequency_cm-1": 230, "symmetry": "E", "area_percent_of_strongest": "<1", "kinetic_energy_and_motion": "In 50%, F 50%"}, {"frequency_cm-1": 238, "symmetry": "A1", "area_percent_of_strongest": 9, "kinetic_energy_and_motion": "In 86%"}, {"frequency_cm-1": 283, "symmetry": "E", "area_percent_of_strongest": 16, "kinetic_energy_and_motion": "F 99%; bends AlF₆ groups"}, {"frequency_cm-1": 294, "symmetry": "A1", "area_percent_of_strongest": 9, "kinetic_energy_and_motion": "F 92%; bends AlF₆ groups"}, {"frequency_cm-1": 413, "symmetry": "E", "area_percent_of_strongest": "<1", "kinetic_energy_and_motion": "Al 55%, F 40%; bends AlF₆ groups"}, {"frequency_cm-1": 480, "symmetry": "E", "area_percent_of_strongest": 18, "kinetic_energy_and_motion": "F 95%; stretches Al–F antisymmetrically"}, {"frequency_cm-1": 508, "symmetry": "E", "area_percent_of_strongest": "<1", "kinetic_energy_and_motion": "F 84%; stretches In–F"}, {"frequency_cm-1": 598, "symmetry": "E", "area_percent_of_strongest": "<1", "kinetic_energy_and_motion": "F 73%, Al 25%; stretches Al–F antisymmetrically"}, {"frequency_cm-1": 673, "symmetry": "A1", "area_percent_of_strongest": 10, "kinetic_energy_and_motion": "F 97%; stretches Al–F symmetrically"}], "optical_modes_by_where_symmetry_allows_them": {"Raman": "5A1", "infrared": "6A2", "Raman and infrared": "11E"}, "mean_electronic_permittivity": 1.97}, "structure": {"cell": {"a": 5.542, "c": 6.933}, "sites": [["In", "2d", "1/3", "2/3", 0.3164], ["Al", "1a", 0, 0, 0], ["F", "3f", 0.5434, 0, 0.5], ["F", "6g", 0.1501, 0.3089, 0.1491]], "relaxed_in": "r²SCAN", "starting_structure": "a calculated one, made by putting other elements into a structure from the Materials Project or the Crystallography Open Database and relaxing it with the learned potential PET-OMat"}, "ground_state": {"method": "r²SCAN", "program": "dft", "energy_above_hull_meV_per_atom": 27, "magnetic_order": "none"}, "notes_on_the_results": {"notes": ["Its lines under 50 cm⁻¹ aren't counted among the strongest, in the shares or in the efficiencies. They lie close to the laser's own line, and their areas go nearly as the inverse square of an unsure frequency. As calculated, and in percent of the strongest line above 50 cm⁻¹, the area is 3 at 49 cm⁻¹.", "For the three strongest lines above 50 cm⁻¹, the sites with at least 15% of the kinetic energy are: F1 (94%) in the A1 line at 65 cm⁻¹; F2 (89%) in the E line at 480 cm⁻¹; F2 (99%) in the E line at 283 cm⁻¹. An element's sites are numbered in the structure's order.", "Polar modes are given at their transverse frequencies, with only the Raman area that is scattered within about 15 cm⁻¹ of those. Their longitudinal and oblique waves scatter at other frequencies, up to 721 cm⁻¹, and are left out of the lines, the total and the shares."]}, "run_times": {"this_property": ["r²SCAN DFPT Γ-point phonons, permittivity and Born charges with their ground state (12 atoms, 4×4×4 k-mesh, further k-points of its own for the field's response): 24 s on 16 vCPUs (AMD EPYC).", "r²SCAN DFPT Raman tensors and χ⁽²⁾ with their ground state (12 atoms, 3×3×3 k-mesh, 48-point k-mesh for the density and further k-points of its own for the field's response): 26 s on 16 vCPUs (AMD EPYC).", "Together these used 13 vCPU-minutes."]}}